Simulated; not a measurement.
{"formula": "YCrGeO5", "space_group": "Pbam", "property": "phonon spectrum", "method": {"name": "harmonic phonons by finite displacements in r²SCAN+U", "program": "The DFT code for the forces and phonopy 4.13 for the interpolation, with our own scripts for the force constants and sums", "known_error": "In our tests of r²SCAN on magnetic insulators, mostly with a U, the highest optical frequency at Γ, without any longitudinal shift, was typically 1% from the measured one and at worst 35% (17 crystals), and the entropy, which lacks the spins' part, up to 22% too low (4)."}, "notes": ["The force constants are from frozen waves at 8 distinct wavevectors, on a superlattice that is at least 11 Å across.", "The LO–TO splitting is from Born charges and ε∞ found by perturbation theory with PBEsol+U, on the crystal as relaxed in PBEsol+U, with a U of 2.8 eV on Cr, so the longitudinal modes and the highest frequency are less sure than the rest.", "The optical frequencies at Γ are without the shift of the longitudinal modes.", "The sums over the modes are given whether or not the crystal survives to each temperature, and leave out anharmonicity, thermal expansion and the spins' part.", "An instability between the calculated wavevectors could be missed, as could a weak one to a uniform strain.", "The Debye temperature is that of a Debye spectrum with the same mean frequency, and can lie far from the usual one, which rests on the sound waves.", "The dispersion's lines are in the reciprocal axes of the conventional cell, and run from Γ up to the wave that doubles the primitive cell. A point with * is interpolated, which is least sure for the lowest branches, and can make a real mode imaginary. At ζ = 0 the longitudinal modes have their shift for that direction. Only the lowest and the highest modes are listed, and … stands for the rest.", "Wavevectors q are in the reciprocal axes of the conventional cell.", "The remaining notes are on the crystal's structure and ground state.", "In our tests on oxides, the gap in r²SCAN with a U missed measured ones by 0.5 eV on average, and was about as often too wide as too narrow.", "r²SCAN+U can choose the wrong magnetic order, or give one to a crystal that really has none."], "structure": {"cell": {"a": 7.365, "b": 8.424, "c": 5.688}, "sites": [["Y", "4g", 0.1447, 0.3259, 0], ["Cr", "4e", 0, 0, 0.2522], ["Ge", "4h", 0.1136, 0.644, 0.5], ["O", "4f", 0, 0.5, 0.2872], ["O", "4g", 0.1693, 0.0556, 0], ["O", "4h", 0.1622, 0.0768, 0.5], ["O", "8i", 0.1056, 0.783, 0.252]], "relaxed_in": "r²SCAN+U (U = 1 eV on Cr)", "starting_structure": "a calculated one from the Materials Project"}, "values": {"has_imaginary_modes": false, "highest_frequency_cm-1": 872, "optical_frequencies_at_gamma_cm-1": [108, 119, 138, 141, 143, 151, 154, 165, 168, 171, 173, 175, 179, 179, 179, 184, 186, 188, 198, 203, 212, 216, 226, 226, 239, 256, 263, 271, 276, 277, 282, 287, 295, 295, 301, 315, 330, 336, 338, 340, 340, 350, 360, 367, 390, 392, 395, 398, 403, 412, 420, 438, 447, 451, 454, 478, 478, 478, 479, 483, 489, 491, 494, 496, 497, 511, 535, 535, 539, 545, 551, 551, 563, 564, 569, 579, 600, 602, 622, 665, 670, 676, 681, 684, 685, 696, 700, 705, 740, 826, 829, 851, 867], "highest_longitudinal_frequency_at_gamma_cm-1": 870, "frequencies_at_zone_boundary_cm-1": {"q = (0, 1/2, 0)": [72, 72, 79, 79, 114, 114, 146, 146, 153, 153, 161, 161, 165, 165, 174, 174, 187, 187, 194, 194, 202, 202, 214, 214, 223, 223, 232, 232, 253, 253, 256, 256, 278, 278, 279, 279, 309, 309, 321, 321, 337, 337, 349, 349, 359, 359, 388, 388, 393, 393, 403, 403, 421, 421, 433, 433, 467, 467, 483, 483, 483, 483, 488, 488, 500, 500, 507, 507, 537, 537, 539, 539, 549, 549, 576, 576, 582, 582, 588, 588, 632, 632, 638, 638, 673, 673, 701, 701, 704, 704, 745, 745, 831, 831, 860, 860], "q = (0, 0, 1/2)": [89, 113, 118, 125, 138, 139, 140, 141, 142, 148, 150, 160, 161, 162, 172, 182, 189, 190, 193, 197, 198, 200, 213, 223, 231, 234, 235, 238, 258, 265, 269, 284, 286, 287, 289, 291, 296, 304, 310, 312, 328, 330, 334, 336, 364, 372, 373, 378, 387, 405, 409, 415, 425, 426, 427, 429, 453, 465, 478, 480, 483, 490, 491, 496, 499, 501, 508, 518, 522, 529, 530, 531, 550, 555, 566, 579, 580, 585, 591, 610, 620, 653, 656, 671, 690, 691, 691, 693, 700, 712, 719, 735, 821, 822, 847, 855], "q = (1/2, 0, 0)": [90, 90, 93, 93, 134, 134, 141, 141, 149, 149, 162, 162, 162, 162, 180, 180, 182, 182, 190, 190, 205, 205, 207, 207, 214, 214, 226, 226, 232, 232, 279, 279, 282, 282, 285, 285, 296, 296, 329, 329, 347, 347, 347, 347, 356, 356, 380, 380, 396, 396, 405, 405, 434, 434, 441, 441, 453, 453, 469, 469, 484, 484, 490, 490, 496, 496, 501, 501, 528, 528, 536, 536, 547, 547, 576, 576, 580, 580, 588, 588, 608, 608, 669, 669, 672, 672, 689, 689, 701, 701, 729, 729, 842, 842, 871, 871], "q = (1/2, 1/2, 0)": [102, 102, 104, 104, 106, 106, 117, 117, 151, 151, 168, 168, 179, 179, 189, 189, 196, 196, 197, 197, 202, 202, 208, 208, 213, 213, 231, 231, 236, 236, 251, 251, 266, 266, 282, 282, 314, 314, 321, 321, 331, 331, 334, 334, 376, 376, 378, 378, 403, 403, 409, 409, 417, 417, 433, 433, 475, 475, 477, 477, 479, 479, 497, 497, 504, 504, 510, 510, 524, 524, 538, 538, 546, 546, 580, 580, 593, 593, 596, 596, 623, 623, 632, 632, 667, 667, 690, 690, 704, 704, 731, 731, 848, 848, 861, 861], "q = (1/2, 0, 1/2)": [107, 107, 120, 120, 121, 121, 135, 135, 148, 148, 150, 150, 167, 167, 185, 185, 196, 196, 199, 199, 204, 204, 214, 214, 221, 221, 227, 227, 266, 266, 273, 273, 284, 284, 287, 287, 298, 298, 307, 307, 333, 333, 357, 357, 361, 361, 383, 383, 403, 403, 412, 412, 416, 416, 434, 434, 456, 456, 481, 481, 484, 484, 489, 489, 493, 493, 503, 503, 526, 526, 544, 544, 551, 551, 567, 567, 589, 589, 597, 597, 637, 637, 657, 657, 683, 683, 693, 693, 712, 712, 721, 721, 832, 832, 846, 846], "q = (1/2, 1/2, 1/2)": [107, 107, 125, 125, 132, 132, 143, 143, 156, 156, 156, 156, 162, 162, 167, 167, 190, 190, 198, 198, 200, 200, 213, 213, 222, 222, 230, 230, 249, 249, 280, 280, 281, 281, 288, 288, 314, 314, 322, 322, 335, 335, 340, 340, 342, 342, 394, 394, 413, 413, 420, 420, 420, 420, 434, 434, 458, 458, 478, 478, 486, 486, 488, 488, 504, 504, 504, 504, 526, 526, 529, 529, 560, 560, 563, 563, 610, 610, 627, 627, 634, 634, 654, 654, 657, 657, 668, 668, 723, 723, 726, 726, 833, 833, 845, 845], "q = (0, 1/2, 1/2)": [123, 123, 128, 128, 132, 132, 142, 142, 144, 144, 153, 153, 158, 158, 172, 172, 191, 191, 194, 194, 207, 207, 210, 210, 221, 221, 247, 247, 253, 253, 274, 274, 285, 285, 296, 296, 297, 297, 312, 312, 327, 327, 347, 347, 357, 357, 382, 382, 396, 396, 409, 409, 426, 426, 447, 447, 464, 464, 481, 481, 486, 486, 492, 492, 502, 502, 513, 513, 520, 520, 528, 528, 562, 562, 578, 578, 588, 588, 599, 599, 648, 648, 657, 657, 660, 660, 694, 694, 712, 712, 732, 732, 821, 821, 851, 851]}, "dispersion_cm-1": {"(ζ, 0, 0)": {"ζ = 0": [0, 0, 0, 108, 119, 139, 141, 143, 151, 164, 165, 168, 171, 173, 175, 179, 179, "…", 740, 826, 851, 867, 870], "ζ = 1/4*": [49, 49, 75, 122, 124, 126, 127, 146, 150, 157, 159, 164, 168, 175, 177, "…", 735, 832, 849, 869, 871], "ζ = 1/2": [90, 90, 93, 93, 134, 134, 141, 141, 149, 149, 162, 162, 162, 162, 180, 180, 182, 182, 190, 190, 205, 205, 207, 207, 214, 214, 226, 226, 232, 232, 279, 279, "…", 689, 689, 701, 701, 729, 729, 842, 842, 871, 871]}, "(0, ζ, 0)": {"ζ = 0": [0, 0, 0, 108, 119, 138, 141, 143, 151, 154, 165, 168, 171, 173, 175, 179, 179, "…", 741, 829, 833, 851, 867], "ζ = 1/4*": [36, 43, 80, 102, 104, 117, 137, 143, 149, 154, 164, 167, 167, 173, 178, "…", 743, 829, 832, 854, 865], "ζ = 1/2": [72, 72, 79, 79, 114, 114, 146, 146, 153, 153, 161, 161, 165, 165, 174, 174, 187, 187, 194, 194, 202, 202, 214, 214, 223, 223, 232, 232, 253, 253, "…", 701, 701, 704, 704, 745, 745, 831, 831, 860, 860]}, "(0, 0, ζ)": {"ζ = 0": [0, 0, 0, 108, 119, 138, 141, 143, 151, 154, 165, 168, 173, 175, 179, 179, 179, "…", 740, 826, 829, 851, 867], "ζ = 1/4*": [53, 63, 110, 114, 130, 136, 138, 143, 146, 151, 155, 163, 168, 171, 175, "…", 733, 823, 825, 849, 861], "ζ = 1/2": [89, 113, 118, 125, 138, 139, 140, 141, 142, 148, 150, 160, 161, 162, 172, "…", 735, 821, 822, 847, 855]}}, "density_of_states": {"bin_width_cm-1": 50, "percent_of_modes": [0, 2, 7, 12, 9, 8, 7, 6, 7, 9, 8, 6, 4, 6, 4, 0, 3, 2]}, "mean_frequency_cm-1": 401, "mean_frequency_by_element_cm-1": {"Y": 180, "Cr": 340, "Ge": 295, "O": 478}, "debye_temperature_of_the_mean_frequency_K": 769, "widest_gap_cm-1": 76, "branch_groups": [{"branches": 92, "range_cm-1": [0, 745], "kinetic_energy_percent": {"O": 61, "Cr": 13, "Y": 13, "Ge": 13}}, {"branches": 4, "range_cm-1": [821, 872], "kinetic_energy_percent": {"O": 92}}], "zero_point_energy_meV_per_atom": 74.5, "vibrational_free_energy_meV_per_atom": {"50 K": 74, "100 K": 74, "200 K": 67, "298 K": 53, "600 K": -22, "1000 K": -177}, "vibrational_entropy_J_per_K_mol_atoms": {"50 K": 0.6, "100 K": 3.1, "200 K": 9.9, "298 K": 16.3, "600 K": 30.8, "1000 K": 42.8}, "isochoric_heat_capacity_J_per_K_mol_atoms": {"50 K": 1.7, "100 K": 6.2, "200 K": 13.7, "298 K": 18.1, "600 K": 22.8, "1000 K": 24.1}, "isochoric_specific_heat_at_298_K_J_per_g_K": 0.493, "mean_on_site_force_constant_N_per_m": {"Y": 197, "Cr": 421, "Ge": 484, "O": 249}, "rms_displacement_along_one_axis_at_298_K_Å": {"Y": 0.062, "Cr": 0.054, "Ge": 0.054, "O": 0.074}, "rms_displacement_along_one_axis_at_0_K_Å": {"Y": 0.035, "Cr": 0.035, "Ge": 0.032, "O": 0.053}, "rms_displacement_by_axis_at_298_K_Å": {"Y": {"a": 0.063, "b": 0.058, "c": 0.065}, "Cr": {"a": 0.057, "b": 0.054, "c": 0.053}, "Ge": {"a": 0.054, "b": 0.054, "c": 0.055}, "O": {"a": 0.079, "b": 0.077, "c": 0.065}}}, "ground_state": {"method": "r²SCAN+U", "program": "dft", "energy_above_hull_meV_per_atom": 0, "magnetic_order": "antiferromagnetic"}, "notes_on_the_results": {"notes": ["The zone's boundary is listed only where a wave doubles the cell. The softest mode there has 33% of its kinetic energy on Y, 26% on Ge, 25% on O and 16% on Cr, and moves the atoms mostly along c.", "The forces are those of its calculated antiferromagnetic order at 0 K."]}, "run_times": {"this_property": ["r²SCAN+U single point, 123 runs (spin-polarised): from 28 s (32 atoms, 64 k-points) to 5.1 min (64 atoms, 32 k-points) on 16 vCPUs, summing to 2.6 h.", "PBEsol+U single point (32 atoms, 24 k-points, spin-polarised): 32 s on 4 vCPUs (AMD EPYC).", "PBEsol+U single point (32 atoms, 120 k-points, spin-polarised): 36 s on 16 vCPUs (AMD EPYC).", "PBEsol+U relaxation (32 atoms, 24 k-points, spin-polarised, 6 steps): 19 s on 16 vCPUs (AMD EPYC).", "PBEsol+U single point with band energies, 3 runs (32 atoms, 120 k-points, spin-polarised): from 37 s (bands at 21 k-points) to 49 s (bands at 53 k-points) on 16 vCPUs (AMD EPYC), summing to 2.2 min.", "PBEsol+U DFPT permittivity and Born charges with their ground state (32 atoms, 24 k-points, further k-points of its own for the field's response, spin-polarised): 65 s on 16 vCPUs (AMD EPYC).", "phonopy, phonon spectrum and thermal properties from given force constants (32 atoms): 6 s on 4 vCPUs (AMD EPYC).", "phonopy, phonon density of states from given force constants (32 atoms): 3 s on 4 vCPUs (AMD EPYC).", "phonopy, phonon dispersion from given force constants (32 atoms): 2 s on 4 vCPUs (AMD EPYC).", "Together these used 43 vCPU-hours."]}}